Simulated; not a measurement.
{"formula": "BaRhGa2", "space_group": "Cmcm", "property": "optical response and colour of a metal", "method": {"name": "r²SCAN", "program": "dft", "known_error": "In our tests on 21 metals, its reflectance near 633 nm missed the measured one by 4 percentage points in the median, but by 19 to 28 in copper, TiN and AuAl₂, and in an earlier test by 38 in VN."}, "notes": ["The spectrum is that of independent particles, without local fields or spin–orbit coupling. The free electrons' damping isn't calculated, but taken as 0.1 eV. The transitions between bands are smeared by 0.1 eV, and their lifetimes, which would smooth peaks and dips, are left out.", "A reflectance is a flat surface's at normal incidence, and the colour is that of its mirror reflection in daylight. They and ε are means over polarisations. The film is free-standing and has that mean ε, and the sunlight is AM1.5G. The sphere is far smaller than the wavelength, and a value for a range is a mean over photon energy.", "The lowest plasmon is taken as the first energy at which ε₁ rises through zero with an ε₂ under 2, or under 5 if that zero is sharp. The strongest peak of energy loss can lie far higher. Over 8 eV ε₁ often grazes zero, so the plasmon can be many eV wide, and another zero could have counted. Its energy hasn't been tested against measurement."], "structure": {"cell": {"a": 4.201, "b": 11.886, "c": 7.405}, "sites": [["Ba", "4c", 0, 0.0457, 0.25], ["Rh", "4c", 0, 0.7868, 0.25], ["Ga", "8f", 0, 0.314, 0.0573]], "relaxed_in": "r²SCAN", "starting_structure": "a guess, made by putting other elements into another crystal's structure, and relaxing or resizing it with learned potentials"}, "values": {"unscreened_plasma_energy_of_free_electrons_eV": 3.85, "least_unscreened_plasma_energy_over_polarisations_eV": 2.67, "polarisation_of_plasmon_and_onset": "along a", "lowest_plasmon_eV": 11.29, "interband_onset_eV": null, "reflectance_percent": {"450 nm": 39, "550 nm": 49, "633 nm": 57, "650 nm": 60}, "permittivity_at_633_nm": {"ε1": -5.1, "ε2": 9.8}, "interband_ε2": {"0.5 eV": 48, "0.75 eV": 50, "1 eV": 38, "1.25 eV": 26, "1.5 eV": 18, "2 eV": 9.5, "3 eV": 8.1, "5 eV": 5.2}, "plasmonic_quality_−ε1/ε2_at_633_nm": 0.52, "colour_CIELAB": {"L*": 76, "a*": 2, "b*": 10, "C*": 10}, "sunlight_absorbed_by_an_opaque_piece_percent": 41, "daylight_through_a_10_nm_film_percent": 42, "width_of_hyperbolic_range_eV": 0.0, "absorption_of_a_small_sphere_in_water_um2_per_um3": {"400 to 700 nm": 27, "700 to 1350 nm": 5.9}, "mean_interband_ε2_from_800_to_2500_nm": 36}, "ground_state": {"method": "r²SCAN", "program": "dft", "energy_above_hull_meV_per_atom": 55, "magnetic_order": "none"}, "notes_on_the_results": {"notes": ["The free electrons' plasma energy is 3.85 eV (4.4 along a, 2.7 along b and 4.2 along c). The plasmon is given for light polarised along a, where the crystal conducts best. That polarisation's ε₁ first rises through zero at 6.10 eV, but with an ε₂ of 4.9 that is too damped to count as a plasmon. With such a loss a zero counts only if its width is under a fifth of its energy, and this one's width is more than that energy. The lowest zero that is sharp, or has little loss, is the plasmon at 11.29 eV.", "For light polarised along a, the ε₂ of the transitions between bands is already over 1 at 0.3 eV, the lowest energy that is looked at, so no onset is given. A clear window, in which it stays under 1 just above the plasmon, is looked for only where the plasmon lies under 5 eV.", "At 633 nm, by axis, ε is −9.9 + 7.8i along a, −1.1 + 13i along b and −4.2 + 8.7i along c. Depending on the polarisation, it reflects 71% along a, 49% along b and 53% along c, a contrast of 22 points.", "The absorption of a small sphere of it in water has no strong, clear peak between 0.5 and 5 eV, but rises to 76 μm² per μm³ by 5 eV. The sphere's plasmon needs ε₁ near −3.5 and a small ε₂.", "From 2.72 eV to 7.04 eV, ε₁ is negative for one polarisation and positive for another. But to count as hyperbolic it has to be larger in size than ε₂ in both, and no such range is 0.05 eV wide. Within that stretch it comes nearest at 4.64 eV, where ε is −0.67 + 5.7i along a, 2.6 + 4.8i along b and −2.7 + 6.0i along c."]}, "run_times": {"this_property": ["r²SCAN single point with independent-particle optics (8 atoms, 324 k-points, 127 bands, k·p interpolation between the k-points): 2.1 min on 4 vCPUs (AMD EPYC)."]}}